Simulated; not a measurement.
{"step": "Al(C2H5)3Br* → Al(C2H5)3* + Br*", "face": "Al₃Sc(111)", "about": "Part of a network of reactions for the thermal atomic layer deposition of Al3Sc on itself. The slab was cut from the crystal at rev-vdW-DF2's lattice (a = 4.094 Å), and is 7.3 Å thick, with its lowest 50% of atoms held and Al and Sc outermost. In rev-vdW-DF2 it had the lowest surface energy of 9 endings of 5 low-index faces that aren't polar, each in its smallest cell, at chemical potentials midway between those of the film's equilibria with its two neighbouring solids. In rev-vdW-DF2's tests of this slab with Cl, CO and an adatom, a finer k-mesh than the energies' moved an energy of adsorption by up to 0.03 eV (2.3%), a wider cell (where the site was the same) by 0.04 eV (2.8%), and more held layers by 0.11 eV (7.6%), where the percentages are of those energies' mean size.", "method": "Plane-wave PAW DFT in our DFT code. rev-vdW-DF2 made the structures and vibrations, from starts that learned potentials proposed, and r²SCAN+rVV10, optB88-vdW and RPBE are single points on those structures. optB88-vdW is close kin to rev-vdW-DF2, so their agreement shows little, and RPBE has no dispersion, so it binds large fragments too weakly. A star marks what is adsorbed. Each fragment is alone in its cell on a clean face, where a film that grows is crowded and rough. Energies are electronic, with no zero-point energy unless they say so. The slab is Al48Sc16, with its lowest 32 atoms held, in a cell of 1.16 nm² by 27.5 Å, with a dipole correction. Its k-mesh is 2×2 shifted for structures and 3×3 shifted for energies, which are extrapolated from a Gaussian smearing of 0.2 eV. Each energy had a search for lower electronic states. rev-vdW-DF2's also tested for a magnet, and the other methods have spin only where it found one. Wavenumbers are with the slab held still, so by the reduced mass the stretch of a bond to one of its atoms is too low, by up to about half where that atom is much the lighter. Reactants and products are each at their lowest found, and apart, from runs that aren't among those timed here. For a metal complex that any cycle doses, a whole silane, H2, O2, O3 and N2O, that is only among the forms in which it lands from the gas. Atoms count as bonded within 1.22 times the sum of their covalent radii plus 0.1 Å, and hollows of different stacking aren't told apart.", "search": "The learned potential PET-MAD began 18 scans and 40 guesses with the bonds half made, and refined the lowest, which it also tried at 24 other places. Another learned potential climbed from 32 copies of the lowest tops. DFT tried 4 of the lowest paths, and a lower one may exist. Moves between sites and conformers are taken to be faster than the step. One calculator jumped between all these structures, which is the likely cause of any warning on its trajectory's energy.", "known_errors": ["Against 15 barriers of small molecules on Ru, Rh, Ir and NiAl, derived from measurements (three are those of functionals that match molecular beams, one of them RPBE), the mean absolute error was 0.41 eV (46% of the mean size) in rev-vdW-DF2, 0.50 (55%) in r²SCAN+rVV10, 0.35 (39%) in optB88-vdW and 0.16 (18%) in RPBE. On average rev-vdW-DF2 put the 7 from the gas 0.56 eV (77%) too low, the 5 splittings on the surface 0.29 eV (31%) too low and the 3 recombinations 0.28 eV (22%) too high. In rev-vdW-DF2, 29 differences between them of over 0.2 eV (0.87 on average) were 58% off, and 86% had the right sign. So rev-vdW-DF2 missed our pass mark (0.2 eV and 25%, with differences under 50% off and 85% right in sign). RPBE met it. Trends between faces are barely tested. No measured case had a halogen, a precursor or a large ligand, or was on Mo or a silicide.", "In all 26 whole reactions that were checked against tabulated enthalpies (of metal halides, carbonyls and RuO₄), all four methods put the way from the gaseous precursor to the film too far uphill, by a mean 1.6 to 1.9 eV a molecule (47% to 57% of the mean size). Their spread doesn't show this error, and how it's shared among the steps is unknown.", "A random 162 steps were searched again on PET-MAD alone, about three times as hard and from another seed. In rev-vdW-DF2 its top was over 0.1 eV lower (about 14% of a typical barrier) in 24, and that much higher in 11. Only 10 of the lower ones were converged saddles that lead to the products, and those were at most 0.5 eV lower.", "As a test of the program alone, VASP made r²SCAN+rVV10 single points on the same structures for 1099 steps of smaller fragments without spin. Its barriers differed from our DFT code's by a mean 0.004 eV (0.6% of their mean size), and by at most 0.03."], "outcome": "In DFT a rough band between a minimum of the reactants and one of the products showed no saddle above both, so the top is the highest minimum on it.", "top_above_the_reactants_eV": {"rev-vdW-DF2": 0.02, "r²SCAN+rVV10": 0.03, "optB88-vdW": 0.03, "RPBE": 0.05, "range": "0.03 eV, of values near zero (0.01 eV without RPBE)"}, "reaction_energy_eV": {"rev-vdW-DF2": -0.46, "r²SCAN+rVV10": -0.49, "optB88-vdW": -0.38, "RPBE": -0.2, "range": "0.29 eV, 76% of their mean size (0.11 eV without RPBE)", "signs": "agree"}, "rates": {"about": "By transition-state theory, at kT/h over the highest in free energy of the top and the two sides, with no tunnelling, diffusion or count of equivalent paths. Where two fragments meet, a constant is per site, and is to be multiplied by both coverages. The adsorbate's atoms vibrate harmonically on a rigid slab, with imaginary modes and those under 50 cm⁻¹ raised to that, which understates the entropy of what is loosely bound.", "°C": [200, 300, 400], "forward": {"rev-vdW-DF2_zero_point_change_to_the_top_eV": 0.0, "rev-vdW-DF2_prefactor_over_the_top_at_300_°C_per_s": "6.5e+12", "log10_rate_constant_per_s": {"rev-vdW-DF2": [12.5, 12.6, 12.7], "r²SCAN+rVV10": [12.4, 12.5, 12.6], "optB88-vdW": [12.4, 12.5, 12.6], "RPBE": [12.2, 12.4, 12.5], "range": [0.3, 0.2, 0.2], "range_without_RPBE": [0.1, 0.1, 0.1]}}, "backward": {"rev-vdW-DF2_zero_point_change_to_the_top_eV": 0.03, "rev-vdW-DF2_prefactor_over_the_top_at_300_°C_per_s": "5.4e+13", "log10_rate_constant_per_s": {"rev-vdW-DF2": [8.2, 9.2, 9.9], "r²SCAN+rVV10": [7.8, 8.9, 9.7], "optB88-vdW": [8.9, 9.8, 10.5], "RPBE": [10.7, 11.3, 11.7], "range": [2.9, 2.4, 2.0], "range_without_RPBE": [1.1, 0.9, 0.8]}}}, "in_rev-vdW-DF2": {"apart": {"Al(C2H5)3Br*": "Br to 1 Al and 1 Sc; C to 1 Sc", "Al(C2H5)3*": "Al to 2 Al and 1 Sc; C to 1 Sc; H to 1 Sc", "Br*": "Br to 2 Al and 1 Sc"}, "along_the_path": {"before": {"eV_against_the_top_on_the_structures_mesh": 0.0, "parting_Al1–Br2_Å": 2.88, "bonded": "Br to 2 Al and 1 Sc; C to 1 Sc; H to 1 Sc"}, "top": {"eV_against_the_top_on_the_structures_mesh": 0.0, "parting_Al1–Br2_Å": 2.88, "bonded": "Br to 2 Al and 1 Sc; C to 1 Sc; H to 1 Sc"}, "after": {"eV_against_the_top_on_the_structures_mesh": -0.42, "parting_Al1–Br2_Å": 5.47, "bonded": "Al to 2 Al and 1 Sc; Br to 1 Al and 1 Sc; C to 1 Sc; H to 1 Sc (×2)"}}, "at_the_top": {"bonds_to_the_slab_Å": {"Br2–Sc(s)": [2.73], "Br2–Al(s)": [2.92, 3.02], "C3–Sc(s)": [2.72], "H5–Sc(s)": [2.26]}, "own_bonds_Å": {"Al1–Br2": 2.88, "Al1–C3": 2.02, "C3–C6": 1.54, "Al1–C10": 1.98, "C10–C13": 1.54, "Al1–C17": 1.98, "C17–C20": 1.54}, "bader_charge_e": -0.85, "bader_charges_e": {"Al1": 2.22, "Br2": -0.74, "C3": -0.66, "C6": 0.02, "C10": -0.66, "C13": 0.03, "C17": -0.66, "C20": 0.03}, "work_function_eV": {"clean": 4.43, "with_it": 4.45}, "d_band_centre_of_the_bonded_atoms_when_clean_eV": 1.95, "largest_move_of_a_slab_atom_Å": 0.2, "wavenumbers_cm-1": "25 34 45 49 53 70 75 80 88 90 98 117 125 133 149 190 207 223 243 280 337 476 547 594 614 631 783 825 864 893 899 931 934 970 975 978 1086 1170 1173 1183 1210 1212 1353 1360 1361 1390 1394 1424 1435 1438 1442 1445 1454 1457 2721 2788 2888 2893 2901 2902 2910 2934 2945 2949 2961 2964 2970 2971 2987", "structure_Å": "Al1 0.00 0.00 3.67; Br2 -0.34 -2.44 2.18; C3 1.05 1.38 2.63; H4 1.81 0.85 2.01; H5 0.31 1.92 1.99; C6 1.74 2.39 3.56; H7 2.36 3.13 3.01; H8 1.01 2.96 4.15; H9 2.41 1.88 4.28; C10 1.14 -0.97 4.96; H11 1.29 -0.29 5.82; H12 0.60 -1.84 5.37; C13 2.51 -1.40 4.40; H14 2.40 -2.14 3.59; H15 3.07 -0.55 3.99; H16 3.15 -1.87 5.17; C17 -1.94 0.39 3.82; H18 -2.37 -0.14 4.68; H19 -2.45 -0.03 2.93; C20 -2.25 1.90 3.92; H21 -3.34 2.10 3.92; H22 -1.83 2.46 3.07; H23 -1.84 2.35 4.83; Sc(s) -1.63 -3.30 -0.07; Al(s) 1.33 -3.43 -0.12; Al(s) -0.26 -0.72 -0.17; Sc(s) 1.23 1.69 -0.07"}}, "run_times": ["a search for a fragment's poses with the learned potential PET-MAD (87 atoms): 1,178 s on 16 vCPUs (Intel Xeon).", "a search for a step's saddles with the learned potential PET-MAD (87 atoms): 1,094 s on 16 vCPUs (AMD EPYC).", "rev-vdW-DF2 search for a saddle and its ends in our DFT code, with the learned potential PET-MAD choosing the steps, 2 runs (87 atoms): 100 to 1,466 s each on 16 vCPUs (AMD EPYC).", "rev-vdW-DF2 relaxation of a slab in our DFT code (64 atoms): 17 s on 16 vCPUs (AMD EPYC).", "rev-vdW-DF2 single point on a slab in our DFT code, with a search for lower electronic states, 3 runs (64 to 87 atoms): 16 to 378 s each on 16 vCPUs (AMD EPYC, Intel Xeon).", "r²SCAN+rVV10 single point on a slab in our DFT code, with a search for lower electronic states, 2 runs (64 to 87 atoms): 87 to 90 s each on 16 vCPUs (AMD EPYC).", "optB88-vdW single point on a slab in our DFT code, with a search for lower electronic states, 2 runs (64 to 87 atoms): 23 to 40 s each on 16 vCPUs (AMD EPYC).", "RPBE single point on a slab in our DFT code, with a search for lower electronic states, 2 runs (64 to 87 atoms): 19 to 85 s each on 16 vCPUs (AMD EPYC, Intel Xeon).", "searches for saddles and their ends with a learned potential, and not DFT (87 atoms): 27 s on one shared H100.", "rev-vdW-DF2 force constants of an adsorbate by finite differences in our DFT code, 4 runs (87 atoms): 422 to 678 s each on 16 vCPUs (AMD EPYC, Intel Xeon)."]}